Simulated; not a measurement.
{"formula": "Bi2ZnCrO6", "space_group": "Cm", "property": "Bader charges", "method": {"name": "r²SCAN+U (U = 1 eV on Cr), with Bader's analysis of the density", "program": "our DFT code", "known_error": "In our tests on over 100 crystals, our DFT code's and VASP's mean charges of an element differed by 0.01 e in the median, and by about 0.3 e at most, in perchlorates, where our DFT code's match a calculation with all the electrons."}, "notes": ["Sites are numbered by element in the order of the structure's list, and are given only where an element's atoms differ by 0.05 e or more.", "A Bader charge is not an oxidation state: in a salt it's usually smaller, and in an alloy it also counts how the atoms share the space.", "Our own script averages the atoms' charges, and gives any maximum of the density on a bond between two like atoms of a non-metal or metalloid to those atoms.", "The values leave out spin–orbit coupling.", "The remaining notes are on the crystal's structure and ground state.", "In our tests on oxides, the gap in r²SCAN with a U missed measured ones by 0.5 eV on average, and was about as often too wide as too narrow.", "r²SCAN+U can choose the wrong magnetic order, or give one to a crystal that really has none."], "structure": {"cell": {"a": 7.491, "b": 7.745, "c": 5.676, "beta": 128.7}, "sites": [["Bi", "4b", 0, 0.2286, 0], ["Zn", "2a", 0.4852, 0, 0.4655], ["Cr", "2a", 0.9248, 0, 0.3808], ["O", "2a", 0.0972, 0, 0.7745], ["O", "2a", 0.1541, 0, 0.321], ["O", "2a", 0.638, 0, 0.2645], ["O", "2a", 0.7406, 0, 0.8858], ["O", "4b", 0.3993, 0.2484, 0.307]], "relaxed_in": "r²SCAN+U (U = 1 eV on Cr)", "starting_structure": "a calculated one from the Alexandria database"}, "values": {"mean_charges_e": {"Bi": 1.94, "Zn": 1.36, "Cr": 2.03, "O": -1.21}, "charges_of_unlike_sites_e": {"O1": -1.12, "O2": -1.21, "O3": -1.18, "O4": -1.29, "O5": -1.23}, "mean_basin_volumes_Å3": {"Bi": 18.7, "Zn": 9.5, "Cr": 7.0, "O": 12.4}}, "ground_state": {"method": "r²SCAN+U", "program": "our DFT code", "energy_above_hull_meV_per_atom": 88, "magnetic_order": "antiferromagnetic"}, "run_times": {"this_property": ["Our DFT code, r²SCAN+U single point with Bader charges (20 atoms, 150 k-points, spin-polarised): 66 s on 16 vCPUs (AMD EPYC)."]}}